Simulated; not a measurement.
{"material": "amorphous SiO₂/largely crystalline HfO₂ with an oxide layer of 75% Lu and 25% Ho", "family": "dipole layers between amorphous silica and largely crystalline hafnia", "design": {"dopant": "Ho", "codopant": "Lu", "share": 75}, "added_cations_1e14_per_cm2": {"Ho": 1.81, "Lu": 5.44}, "method": "Learned potentials made this structure. NEP89 quenched the two films, and PET-MAD relaxed them, and then, with every mass set to 25 u, melted the middle of the stack at 5000 K, held it at 3200 K for 4.5 ps, cooled it to 1400 K in 9 ps and then to 100 K, and relaxed it. r²SCAN in our DFT code at 500 eV (PAW, Γ point, dipole correction) then relaxed it for up to 12 steps, towards 0.12 eV/Å. Atoms tagged 0 stayed where the potentials put them, and those tagged 2 moved as one body. The undoped stacks' and crystalline oxides' values were calculated beforehand in our DFT code, with the same PAW files. A threshold shift is the vacuum step of a blank, which is the same stack with a layer of HfO₂, less this stack's. The learned potential is poor for open 4f shells, so it melted Y in place of Ho, and only the DFT relaxation tells the two apart. There Ho is trivalent, with its 4f electrons held in the core, so their levels are left out of the gap.", "check_against_measurements": "This method missed its check: for six elements, differences between mean shifts were 0.32 V off, where 0.25 was allowed and predicting no change gives 0.44. That supports a large change's direction, and not its size. The other quantities are unchecked. No measured shift was compared for Ho. No measured shift was compared for Lu.", "limits": "There is no silicon channel, gate metal or fixed charge, and the layer was put at the interface by hand. The potentials have no explicit long-range electrostatics. PET-MAD's energies favour large dipoles more than r²SCAN's do, so it probably exaggerates differences between layers. The slab's free faces can set its gap. The melt's height is fixed by an assumed volume for each oxide, which the added thickness mostly repeats.", "note": "This is one small glass. Its step scatters from glass to glass by 0.6 to 1.2 V, depending on the layer, so only the mean of many is a prediction. A state's shares are as our DFT code divides it among the atoms, and another division would give other shares.", "caution": "Some of these results are doubtful; see the notes after them.", "zero_of_the_shifts": "The blank only adds HfO₂ to HfO₂, which should shift nothing, yet its vacuum step lies 0.26 ± 0.05 V from that of the stack with no layer, for an unknown cause. So the zero of these shifts is unsure by about that much, and those from the blank were mostly more negative than the measured ones. This layer's mean shift is negative from the blank and positive from the stack with no layer, so the calculation doesn't show which way it moves a threshold.", "threshold_shift_of_all_cells_V": {"mean": -0.136, "standard_error": 0.077, "cells": 128, "mean_from_the_stack_with_no_layer": 0.129}, "r2SCAN": {"vacuum_step_hafnia_less_silica_eV": -2.558, "slab_gap_eV": 3.522, "highest_filled_state_shares": {"O": 0.92, "Si": 0.03, "Hf": 0.0, "Lu": 0.05, "Ho": 0.0}, "lowest_empty_state_shares": {"O": 0.4, "Si": 0.0, "Hf": 0.6, "Lu": 0.0, "Ho": 0.0}, "threshold_shift_V": 1.824, "largest_force_left_eV_per_angstrom": 0.085, "dopants": {"Ho": {"effective_coordination_number": 5.18, "oxygen_bond_angstrom": 2.255, "share_of_its_oxygens_on_Si": 0.4, "share_of_its_oxygens_on_Hf": 0.4}, "Lu": {"effective_coordination_number": 5.09, "oxygen_bond_angstrom": 2.204, "share_of_its_oxygens_on_Si": 0.61, "share_of_its_oxygens_on_Hf": 0.35}}, "Si_O_Si_bridges": 40, "oxygens_on_one_Si": 16, "O_O_bonds": 0}, "structure_from_the_learned_potentials": {"cell_angstrom": [10.5, 10.5, 29.0], "elements": "O O Si O O O O O O O Si O O O Si Si O O Si Si O O Si Si O O Si O Si Si O Si Si Si Si Si O Si Si O Si O Si O O O O O Si O O O O O O Si O O O O O O O Si O O Si O O O O O O Hf Hf Hf O O O Hf O O O O O Hf O O O Hf Hf Hf O O O Hf O O O O O Hf O O O O O O O Hf O O O O Hf O Hf O O Hf Hf O O O Hf O O O O O Hf O Hf Hf Hf Hf O Hf O O O Hf O Hf O Lu O Ho O O O Lu O Lu Lu Lu O Lu O Ho O O O O", "tags": "10100010110100101111011010000011100011111111101011110000100000100001011122112221211122111112122221211212212122121111121221112222222111121112222111111111111111111111", "positions_angstrom": [[8.374, 8.84, 10.1], [10.096, 2.97, 6.172], [0.806, 10.129, 11.529], [10.276, 7.886, 8.296], [8.275, 9.634, 7.652], [0.673, 5.413, 7.414], [9.802, 3.384, 11.381], [6.567, 9.819, 5.507], [1.138, 6.248, 9.838], [0.927, 5.243, 14.899], [7.968, 6.648, 6.521], [9.707, 6.819, 16.387], [10.433, 0.871, 7.717], [6.603, 4.826, 8.513], [0.091, 5.457, 16.298], [10.237, 1.318, 6.162], [2.35, 3.323, 13.478], [1.691, 1.339, 14.819], [9.106, 3.48, 12.869], [2.17, 5.479, 10.8], [8.426, 7.992, 5.666], [4.039, 2.073, 11.199], [5.964, 10.287, 13.435], [3.906, 7.888, 8.071], [3.498, 6.398, 11.008], [9.047, 0.356, 5.538], [1.273, 0.52, 8.548], [5.052, 3.951, 6.692], [8.095, 9.594, 6.04], [8.754, 8.41, 8.604], [3.411, 5.74, 14.101], [4.814, 7.327, 10.682], [3.22, 2.563, 9.928], [2.573, 0.771, 6.008], [4.541, 2.48, 7.143], [5.128, 10.182, 6.173], [1.749, 9.028, 12.221], [1.257, 2.052, 13.423], [8.312, 9.214, 11.694], [8.194, 7.918, 12.594], [6.792, 5.271, 10.064], [6.211, 6.778, 10.123], [2.054, 4.943, 13.765], [2.628, 4.074, 10.197], [1.527, 5.478, 12.309], [2.347, 10.496, 7.444], [7.863, 2.434, 13.046], [4.578, 6.407, 7.923], [8.886, 3.627, 10.028], [7.646, 2.617, 10.083], [8.391, 5.194, 10.28], [6.109, 4.589, 11.39], [7.896, 7.128, 8.09], [5.435, 1.147, 6.854], [3.135, 2.264, 6.347], [9.962, 4.317, 7.135], [6.925, 10.149, 12.074], [4.354, 2.448, 8.749], [2.32, 7.533, 7.833], [6.473, 6.124, 6.164], [8.878, 5.3, 6.411], [1.109, 0.936, 5.327], [4.232, 8.391, 9.589], [0.96, 6.769, 8.308], [9.624, 3.639, 8.581], [4.681, 8.892, 7.058], [5.628, 5.337, 7.315], [1.924, 1.821, 9.275], [3.78, 10.468, 5.249], [9.711, 10.032, 11.922], [10.319, 2.766, 13.831], [0.937, 10.1, 9.87], [5.824, 5.609, 21.741], [7.078, 2.107, 23.322], [8.357, 3.861, 18.243], [6.053, 2.085, 19.621], [8.547, 5.611, 21.927], [5.824, 2.108, 21.74], [5.786, 0.358, 23.697], [3.431, 7.576, 18.325], [5.785, 7.364, 23.696], [3.193, 3.7, 16.345], [2.023, 1.796, 18.205], [2.3, 9.438, 18.518], [0.532, 3.86, 23.689], [9.663, 7.36, 22.215], [9.642, 4.086, 16.437], [1.159, 5.363, 17.564], [7.15, 3.813, 19.888], [3.655, 0.426, 18.111], [8.479, 0.378, 17.856], [7.081, 9.106, 23.322], [9.866, 9.25, 18.096], [3.299, 2.11, 21.936], [5.827, 9.104, 21.739], [9.661, 3.859, 22.214], [0.532, 0.359, 23.689], [7.14, 7.299, 19.411], [8.548, 9.108, 21.928], [4.629, 3.866, 20.085], [1.814, 7.177, 19.515], [4.411, 7.362, 22.227], [7.239, 2.093, 17.8], [8.228, 7.358, 23.745], [2.973, 3.86, 23.749], [4.673, 7.394, 20.044], [5.785, 3.862, 23.697], [1.821, 3.95, 19.736], [8.226, 3.86, 23.741], [1.824, 9.108, 23.322], [9.83, 3.774, 20.062], [0.531, 7.359, 23.689], [4.846, 9.117, 18.112], [4.621, 2.236, 18.222], [5.895, 5.518, 19.521], [4.668, 0.365, 20.032], [0.622, 2.22, 19.67], [0.575, 5.604, 21.733], [9.222, 5.642, 18.601], [1.825, 5.607, 23.321], [7.08, 5.61, 23.322], [3.797, 7.497, 16.371], [7.275, 0.291, 19.624], [4.672, 9.406, 13.911], [9.662, 0.36, 22.216], [3.296, 9.112, 21.936], [2.972, 0.36, 23.751], [3.297, 5.611, 21.935], [0.571, 2.107, 21.734], [8.228, 0.358, 23.744], [4.413, 0.36, 22.228], [10.345, 0.356, 20.115], [8.731, 7.544, 18.03], [0.673, 9.018, 19.639], [6.151, 9.06, 19.628], [4.413, 3.862, 22.225], [4.201, 5.59, 18.212], [3.252, 3.731, 18.326], [7.371, 9.101, 17.506], [0.574, 9.105, 21.734], [8.545, 2.109, 21.928], [1.826, 2.109, 23.321], [2.971, 7.36, 23.75], [0.513, 5.584, 19.56], [9.856, 7.484, 20.021], [3.903, 2.15, 15.002], [8.582, 4.889, 13.388], [3.278, 7.878, 13.214], [5.463, 1.352, 13.456], [6.18, 6.897, 14.972], [4.253, 0.421, 16.258], [7.17, 1.914, 14.968], [5.661, 3.387, 15.217], [0.174, 2.195, 16.148], [7.044, 6.334, 13.092], [6.133, 2.428, 11.531], [9.798, 2.064, 18.169], [5.556, 8.826, 15.917], [6.765, 5.086, 17.696], [4.927, 5.364, 15.922], [1.24, 1.132, 12.126], [5.181, 7.719, 12.184], [8.962, 1.02, 16.001], [6.875, 10.234, 14.79]]}, "structure_after_r2SCAN": {"cell_angstrom": [10.5, 10.5, 29.0], "elements": "O O Si O O O O O O O Si O O O Si Si O O Si Si O O Si Si O O Si O Si Si O Si Si Si Si Si O Si Si O Si O Si O O O O O Si O O O O O O Si O O O O O O O Si O O Si O O O O O O Hf Hf Hf O O O Hf O O O O O Hf O O O Hf Hf Hf O O O Hf O O O O O Hf O O O O O O O Hf O O O O Hf O Hf O O Hf Hf O O O Hf O O O O O Hf O Hf Hf Hf Hf O Hf O O O Hf O Hf O Lu O Ho O O O Lu O Lu Lu Lu O Lu O Ho O O O O", "tags": "10100010110100101111011010000011100011111111101011110000100000100001011122112221211122111112122221211212212122121111121221112222222111121112222111111111111111111111", "positions_angstrom": [[8.4, 8.819, 10.1], [10.096, 2.97, 6.172], [0.865, 10.04, 11.474], [10.276, 7.886, 8.296], [8.275, 9.634, 7.652], [0.673, 5.413, 7.414], [9.851, 3.364, 11.333], [6.567, 9.819, 5.507], [1.136, 6.257, 9.832], [0.978, 5.117, 14.761], [7.968, 6.648, 6.521], [9.777, 6.712, 16.221], [10.433, 0.871, 7.717], [6.603, 4.826, 8.513], [0.103, 5.321, 16.112], [10.237, 1.318, 6.162], [2.396, 3.252, 13.331], [1.762, 1.259, 14.675], [9.162, 3.444, 12.817], [2.196, 5.48, 10.74], [8.426, 7.992, 5.666], [4.027, 2.085, 11.193], [6.015, 10.23, 13.338], [3.906, 7.888, 8.071], [3.528, 6.382, 10.966], [9.047, 0.356, 5.538], [1.273, 0.52, 8.548], [5.052, 3.951, 6.692], [8.095, 9.594, 6.04], [8.754, 8.41, 8.604], [3.476, 5.643, 13.987], [4.842, 7.313, 10.652], [3.213, 2.56, 9.909], [2.573, 0.771, 6.008], [4.541, 2.48, 7.143], [5.128, 10.182, 6.173], [1.828, 8.958, 12.171], [1.308, 1.982, 13.291], [8.382, 9.162, 11.685], [8.26, 7.876, 12.596], [6.818, 5.284, 10.044], [6.256, 6.793, 10.106], [2.117, 4.864, 13.639], [2.645, 4.081, 10.131], [1.548, 5.452, 12.24], [2.347, 10.496, 7.444], [7.908, 2.417, 12.983], [4.578, 6.407, 7.923], [8.904, 3.631, 10.015], [7.66, 2.632, 10.061], [8.412, 5.196, 10.284], [6.143, 4.604, 11.384], [7.896, 7.128, 8.09], [5.435, 1.147, 6.854], [3.135, 2.264, 6.347], [9.962, 4.317, 7.135], [6.992, 10.087, 12.015], [4.354, 2.448, 8.749], [2.32, 7.533, 7.833], [6.473, 6.124, 6.164], [8.878, 5.3, 6.411], [1.109, 0.936, 5.327], [4.255, 8.397, 9.586], [0.96, 6.769, 8.308], [9.624, 3.639, 8.581], [4.681, 8.892, 7.058], [5.628, 5.337, 7.315], [1.913, 1.815, 9.284], [3.78, 10.468, 5.249], [9.788, 9.957, 11.926], [10.379, 2.686, 13.741], [0.965, 10.038, 9.826], [5.892, 5.514, 21.514], [7.147, 2.011, 23.095], [8.386, 3.767, 18.028], [6.097, 1.995, 19.39], [8.616, 5.516, 21.7], [5.893, 2.012, 21.513], [5.855, 0.263, 23.47], [3.458, 7.507, 18.091], [5.854, 7.268, 23.469], [3.236, 3.62, 16.157], [2.046, 1.711, 17.979], [2.331, 9.363, 18.314], [0.6, 3.764, 23.461], [9.732, 7.264, 21.988], [9.621, 3.977, 16.233], [1.159, 5.145, 17.381], [7.184, 3.713, 19.67], [3.68, 0.351, 17.899], [8.542, 0.27, 17.654], [7.149, 9.01, 23.095], [9.906, 9.143, 17.871], [3.368, 2.015, 21.709], [5.896, 9.009, 21.511], [9.73, 3.764, 21.987], [0.601, 0.263, 23.462], [7.173, 7.195, 19.212], [8.617, 9.013, 21.701], [4.666, 3.792, 19.871], [1.818, 7.074, 19.222], [4.48, 7.267, 21.999], [7.266, 2.0, 17.539], [8.297, 7.262, 23.518], [3.042, 3.764, 23.521], [4.706, 7.314, 19.824], [5.854, 3.766, 23.47], [1.859, 3.846, 19.556], [8.295, 3.764, 23.513], [1.892, 9.013, 23.095], [9.866, 3.672, 19.855], [0.6, 7.264, 23.462], [4.876, 9.038, 17.896], [4.645, 2.159, 18.031], [5.932, 5.434, 19.294], [4.712, 0.269, 19.817], [0.66, 2.129, 19.451], [0.643, 5.508, 21.505], [9.241, 5.54, 18.418], [1.894, 5.512, 23.094], [7.149, 5.514, 23.094], [3.778, 7.457, 16.144], [7.31, 0.223, 19.404], [4.713, 9.367, 13.808], [9.73, 0.265, 21.989], [3.365, 9.016, 21.709], [3.041, 0.264, 23.524], [3.366, 5.516, 21.708], [0.64, 2.012, 21.507], [8.296, 0.262, 23.516], [4.481, 0.265, 22.0], [10.366, 0.256, 19.892], [8.761, 7.436, 17.817], [0.705, 8.92, 19.404], [6.198, 8.973, 19.395], [4.482, 3.766, 21.998], [4.238, 5.517, 17.984], [3.278, 3.658, 18.125], [7.398, 9.006, 17.354], [0.642, 9.009, 21.507], [8.613, 2.013, 21.701], [1.894, 2.013, 23.093], [3.04, 7.264, 23.522], [0.541, 5.473, 19.34], [9.893, 7.388, 19.805], [3.945, 2.08, 14.8], [8.684, 4.853, 13.366], [3.323, 7.814, 13.188], [5.527, 1.295, 13.358], [6.234, 6.822, 14.891], [4.292, 0.373, 16.076], [7.212, 1.864, 14.896], [5.699, 3.352, 15.044], [0.244, 2.099, 15.985], [7.113, 6.267, 13.004], [6.139, 2.432, 11.472], [9.814, 1.978, 17.989], [5.616, 8.737, 15.756], [6.799, 5.002, 17.493], [4.948, 5.276, 15.742], [1.296, 1.063, 12.009], [5.214, 7.657, 12.163], [9.049, 0.903, 15.829], [6.916, 10.18, 14.704]]}, "notes_on_the_results": {"known_limit": "Where our DFT code holds a lanthanide's 4f shell in the core, it uses pslibrary's PAW files with an added f projector. That projector was set by agreement with VASP, so a repeat in VASP isn't wholly independent. "}, "run_times": ["melt and quench of 2 cells with the learned potential PET-MAD, 64 runs (164 atoms): 2,231 to 6,120 s each on 4 vCPUs (AMD EPYC, Intel Xeon).", "r²SCAN relaxation in our DFT code, 128 runs (164 atoms): 119 to 1,340 s each on 16 vCPUs (AMD EPYC, Intel Xeon).", "HSE06 single point in our DFT code, 4 runs (164 atoms): 562 to 1,025 s each on 16 vCPUs (AMD EPYC, Intel Xeon)."]}